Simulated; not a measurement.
{"formula": "ZnC4N6", "space_group": "Pnma", "property": "one free layer's structure and bands, and the energy to peel it off the crystal", "method": {"name": "r²SCAN+rVV10, with HSE06 for the gap that is marked so", "program": "dft", "known_error": "In our tests its exfoliation energies lay within the wide scatter of measurements for three crystals and 35% under the one measurement for a fourth, the gaps of 11 monolayers were on average a fifth narrower than tunnelling spectra give on a substrate (which itself narrows them), and the ionisation energies of three dichalcogenides were within 0.15 eV of the usual values on a substrate, so that with the narrow gaps their affinities came out 0.4 to 0.6 eV too large, while wide-gap BN's ionisation energy was 1.5 eV too small. Those tests were all without HSE06."}, "notes": ["Here k is in the reciprocal vectors of the layer's cell.", "The layer's values leave out spin–orbit coupling.", "The shortest contact between the crystal's layers is C–N.", "The layer was relaxed with about 14 Å of vacuum between its images, keeping its symmetry, and wasn't tested for distortions or unstable vibrations. Its cell is converged to about 0.3% by its stress, with any steps made between relaxations in fixed cells.", "The space group and the ground state are the bulk crystal's, as are the sizes of the errors in the later notes, though their warnings about the method hold for the layer too.", "The remaining notes are on the crystal's structure and ground state.", "The gap in r²SCAN+rVV10 is typically 20 to 30% too narrow, by our tests."], "caution": "Some of these results are doubtful; see the notes after them.", "values": {"exfoliation_energy_meV_per_Å2": 11.5, "exfoliation_energy_meV_per_atom": 61, "layer_band_gap_eV": 5.58, "layer_gap_is_direct": null, "layer_least_direct_gap_eV": 5.62, "layer_least_direct_gap_at": "a point near k = (0.5, 0.33)", "layer_band_gap_hse06_eV": 6.27, "layer_ionisation_energy_eV": 7.02, "layer_electron_affinity_eV": 1.44, "layer_magnetic_order": "none", "layer_thickness_between_outermost_nuclei_Å": 4.14, "layer_strain_when_freed_percent": {"least": 0.4, "greatest": 1.2}, "layer_spacing_in_the_crystal_Å": 2.83, "shortest_contact_between_layers_Å": 3.05}, "structure": {"free_layer": {"layer_group_in_its_standard_setting": "p-4m2", "cell": {"a": 7.69, "b": 7.69, "gamma": 90.0}, "columns": ["element", "x", "y", "height_Å"], "atoms": [["Zn", 0.0, 0.0, 0.0], ["C", 0.3516, 0.0, -1.492], ["C", 0.6484, 0.0, -1.492], ["C", 0.0, 0.3516, 1.492], ["C", 0.0, 0.6484, 1.492], ["N", 0.5, 0.0, -2.072], ["N", 0.2097, 0.0, -1.084], ["N", 0.7903, 0.0, -1.084], ["N", 0.0, 0.2097, 1.084], ["N", 0.0, 0.7903, 1.084], ["N", 0.0, 0.5, 2.072]], "relaxed_in": "r²SCAN+rVV10"}, "bulk_crystal": {"cell": {"a": 7.659, "b": 7.6, "c": 11.332}, "sites": [["Zn", "4c", 0.2163, 0.25, 0.1558], ["C", "4c", 0.0643, 0.25, 0.478], ["C", "4c", 0.3627, 0.25, 0.4724], ["C", "8d", 0.2258, 0.1007, 0.7755], ["N", "4c", 0.0042, 0.25, 0.0649], ["N", "4c", 0.1612, 0.25, 0.8039], ["N", "4c", 0.2155, 0.25, 0.5259], ["N", "4c", 0.4188, 0.25, 0.0525], ["N", "8d", 0.2261, 0.0425, 0.2569]], "relaxed_in": "r²SCAN+rVV10", "starting_structure": "a measured one from the Crystallography Open Database"}}, "ground_state": {"method": "r²SCAN+rVV10", "program": "dft", "energy_above_hull_meV_per_atom": 293, "magnetic_order": "none"}, "notes_on_the_results": {"notes": ["The layer changes its shape when it's freed, with atoms moving by up to 0.8 Å.", "The layer's gap comes out indirect, with its valence top at M and its conduction bottom at X, but by under 0.1 eV, too little for the method to settle.", "In HSE06, by the DFT code, at the same positions and without spin–orbit coupling, the layer's gap is 6.27 eV, indirect by 0.18 eV. The crystal's gap in HSE06 is 6.10 eV."]}, "run_times": {"this_property": ["r²SCAN+rVV10 single point, 10 runs (44 atoms, 3×3×3 k-mesh): 9 to 38 s each on 16 vCPUs, summing to 4.3 min.", "r²SCAN+rVV10 single point, 2 runs (11 atoms, 9 k-points, cell with vacuum): 28 to 53 s each on 4 vCPUs.", "r²SCAN+rVV10 relaxation in a fixed cell, 4 runs (11 atoms, 9 k-points, cell with vacuum): from 39 s (5 steps) to 1.9 min (16 steps) on 16 vCPUs (AMD EPYC), summing to 5.2 min.", "r²SCAN+rVV10 single point with band energies, 2 runs (11 atoms, 9 k-points, cell with vacuum): 30 s (bands at 17 k-points) and 34 s (bands at 25 k-points) on 16 vCPUs (AMD EPYC).", "HSE06 single point with band energies (11 atoms, 8 k-points, bands at 2 k-points, cell with vacuum): 82 s on 32 vCPUs (AMD EPYC).", "HSE06 single point with band energies (44 atoms, 8 k-points, bands at 5 k-points): 4.2 min on 16 vCPUs (AMD EPYC).", "Together these used 4.8 vCPU-hours."]}}